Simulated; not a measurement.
{"formula": "RbBr", "space_group": "Fm-3m", "property": "sound speeds, the Debye temperature, and rough estimates of the thermal conductivity", "method": {"name": "Christoffel's equation for sound, starting from the crystal as relaxed in AM05", "program": "VASP 6.6.1", "run_in": "AM05", "by_quantity": ["Debye temperature, longitudinal speed of sound, transverse speed of sound: AM05, from the elastic constants"], "in_general": "The elastic constants, from strained cells in the ground state's own method, give the speeds and the Debye temperature. Cahill's model gives the conductivity of a glass, and Slack's formula a rough one for the crystal, with no scattering calculated and the anharmonicity guessed from Poisson's ratio. In our test on 51 measured crystals, with r²SCAN's elastic constants, Slack's was typically off by a factor of 2.6, either way. The ground state's own program gives the stresses. Our own scripts fit the elastic constants to them, and apply the published formulas."}, "structure": {"cell": {"a": 6.976}, "sites": [["Rb", "4a", 0, 0, 0], ["Br", "4b", 0.5, 0.5, 0.5]], "relaxed_in": "AM05", "starting_structure": "a measured one from the Crystallography Open Database"}, "values": {"longitudinal_sound_speed_of_a_polycrystal_in_km/s": 2.46, "shear_sound_speed_of_a_polycrystal_in_km/s": 1.39, "Debye_mean_of_the_sound_speeds_in_km/s": 1.52, "highest_sound_speed_in_any_direction_in_km/s": 2.82, "lowest_sound_speed_in_any_direction_in_km/s": 1.15, "acoustic_impedance_of_a_polycrystal_in_MRayl": 8.0, "Debye_temperature_from_the_elastic_constants_in_K": 129, "least_lattice_thermal_conductivity_at_300_K_by_Cahill's_model_in_W/(m_K)": 0.24, "lattice_thermal_conductivity_at_300_K_by_Slack's_formula_in_W/(m_K)": 1.7}, "notes_on_the_results": {"notes": ["Sound, from the elastic constants by VASP's AM05: in a polycrystal 2.46 km/s lengthwise and 1.39 in shear, from a bulk modulus of 11.3 GPa, a shear modulus of 6.3 GPa and a density of 3.24 g/cm³. Its acoustic impedance is 8.0 MRayl.", "The three waves' speeds in km/s are 2.82, 1.15 and 1.15 along a. Over all directions they range from 1.15 to 2.82.", "Debye temperature: 129 K, from a mean speed of 1.52 km/s, which is over the single crystal's directions and weights the slowest waves most.", "Cahill's model gives 0.24 W/(m K) at 300 K for the conductivity that its lattice would have as a glass, which is roughly the least that it could have.", "Slack's formula gives 1.7 W/(m K) at 300 K, for 2 atoms in the primitive cell and a Grüneisen parameter of 1.58, which is only guessed from Poisson's ratio, 0.27. No scattering of phonons was calculated."]}, "run_times": {"this_calculation": ["The learned potential PET-OMat, finite-difference Hessian to precondition DFT's relaxation, 2 runs (2 atoms): 1 s each on 4 vCPUs (AMD EPYC).", "VASP, AM05 relaxation in a fixed cell for the elastic constants, 2 runs (2 atoms, 6×6×6 k-mesh, 1 step): 14 to 16 s each on 16 vCPUs (AMD EPYC).", "Together these used 8.1 vCPU-minutes."]}}